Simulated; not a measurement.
{"material": "amorphous Si₅₂Al₃₀B₁₀Ba₈ oxide", "family": "silicate glasses and oxynitrides", "design": {"base": "Si", "second": "Ba", "second_percent": 8, "third": "B", "third_percent": 10, "fourth": "Al", "fourth_percent": 30, "nitrogen": 0}, "nominal_atomic_percent": {"Al": 11.03, "B": 3.68, "Ba": 2.94, "O": 63.24, "Si": 19.12}, "method": "One cell of this glass, which learned potentials quenched from the melt and DFT then relaxed. One cell's values scatter about the glass's. Springs kept the hot anions from pairing. So fast a quench leaves more disorder than a real glass has, and the composition may really crystallise or unmix. VASP then calculated the cells in r²SCAN+rVV10 at one k-point, without spin. A cell counts as relaxed if no force is over 0.15 eV/Å. A learned potential proposes how the ions follow a strain or a field, and directions in which it slides are pinned. That can leave one cell's modulus a fifth too high. The moduli are Voigt's averages, an upper bound. Neighbours are counted within 1.32 times the cation's usual distance to its three nearest anions, and their means are over the cations. The mean bond length averages each kind of bond's median. The formation energy is from the elements' crystals and molecules, whose runs had their own cutoff and k-meshes, with no correction. The electrons' responses are plain r²SCAN's. The spectrum is of independent electrons on a finer mesh, with the empty bands raised by HSE06's shift. Tauc's line is fitted where α is 30,000 to 200,000 per cm, and no gap is given where it ends well below the cells' lowest transitions. The index is at 633 nm, from ε∞ in a finite field, with that spectrum's dispersion.", "check_against_measurements": {"summary": "Against measurements on dense films and bulk glasses of oxides and oxynitrides, this method's mean error, and its root-mean-square error in a change, were: density 1% low and 5% (45 cases); Young's modulus 18% low and 21% (29 cases); index 1% high and 3% (34 cases); dielectric constant κ 3% low and 37% (76 cases); Tauc gap 13% low and 23% (31 cases, and 1 with no value). Over amorphous materials of all sorts, they were 1% high and 2% for 50 bond lengths, and 1% high and 13% for 53 coordination numbers. No formation energy or thermal conductivity was compared.", "properties": {"density": {"bar": "met", "least_change_taken_as_resolved": "12%"}, "Young's modulus": {"bar": "missed, with an error in a change of 21% (23% among films), against a bar of 11% and 64% for predicting no change", "least_change_taken_as_resolved": "26%"}, "refractive index": {"bar": "missed, with an error in a change of 4.1% among films, against a bar of 3.5% and 19% for predicting no change", "least_change_taken_as_resolved": "7%"}, "dielectric constant κ": {"bar": "missed, with an error in a change of 37% (45% among films), against a bar of 15% and 90% for predicting no change", "least_change_taken_as_resolved": "57%"}, "Tauc gap": {"bar": "missed, with an error in a change of 23%, against a bar of 9% and 39% for predicting no change", "least_change_taken_as_resolved": "26%"}, "mean bond length": {"bar": "missed, with an error in a change of 2.7% among films, against a bar of 2% and 22% for predicting no change", "least_change_taken_as_resolved": "4%"}, "mean coordination number": {"bar": "missed, with an error in a change of 13% (15% among films), against a bar of 10% and 69% for predicting no change", "least_change_taken_as_resolved": "17%"}}}, "atoms_in_the_cell": {"Al": 12, "B": 4, "Ba": 3, "O": 65, "Si": 19}, "density_g_per_cm3": 2.843, "youngs_modulus_gpa": 79.172, "mean_coordination": 4.184, "mean_bond_length_angstrom": 1.798, "formation_energy_ev_per_atom": -3.043, "bulk_modulus_gpa": 65.599, "shear_modulus_gpa": 30.478, "failures": [], "structure_from_the_learned_potential": {"cubic_cell_side_angstrom": 11.124, "positions_angstrom": {"Al": [[2.261, 9.771, 4.044], [4.249, 2.603, 2.825], [0.532, 0.676, 8.676], [4.403, 7.089, 6.856], [11.079, 5.008, 4.888], [3.514, 10.97, 1.765], [5.072, 1.472, 10.983], [0.476, 2.26, 6.466], [8.674, 7.74, 9.443], [9.239, 4.971, 10.159], [8.871, 2.981, 5.502], [1.503, 3.273, 1.071]], "B": [[5.46, 4.352, 6.789], [5.411, 9.187, 2.581], [7.567, 9.859, 4.922], [8.716, 8.884, 6.816]], "Ba": [[10.154, 8.077, 4.026], [7.642, 3.292, 1.2], [6.122, 10.593, 7.615]], "O": [[9.78, 8.574, 10.459], [1.746, 8.267, 3.234], [7.967, 0.946, 2.503], [2.225, 0.844, 8.848], [0.023, 10.195, 1.052], [3.642, 3.207, 8.669], [10.716, 6.1, 6.281], [4.992, 7.647, 5.333], [1.957, 10.951, 2.654], [4.886, 5.574, 9.719], [4.09, 5.7, 3.757], [8.437, 3.553, 7.074], [9.216, 5.458, 0.783], [4.113, 1.247, 6.935], [1.258, 9.848, 7.526], [0.049, 7.013, 1.661], [2.856, 3.656, 2.397], [2.212, 8.252, 0.578], [10.639, 3.399, 5.515], [10.582, 11.054, 9.776], [8.942, 1.315, 5.054], [0.666, 9.945, 4.894], [6.574, 5.828, 4.101], [6.545, 10.618, 5.093], [5.716, 3.549, 2.964], [3.153, 10.613, 5.271], [1.858, 3.563, 10.512], [10.071, 5.546, 3.484], [5.602, 7.858, 2.82], [2.765, 7.656, 6.946], [10.004, 9.27, 6.532], [0.564, 7.569, 8.344], [10.47, 3.798, 10.192], [3.691, 10.333, 0.181], [6.61, 0.919, 0.381], [0.838, 4.996, 8.381], [1.942, 1.912, 5.707], [4.176, 1.459, 1.45], [4.608, 5.346, 6.864], [8.276, 8.699, 8.058], [4.756, 7.965, 10.761], [8.652, 10.508, 0.535], [6.423, 9.884, 1.943], [8.025, 3.682, 4.145], [0.46, 2.507, 8.272], [5.316, 3.211, 10.714], [5.986, 3.829, 8.051], [4.699, 0.901, 9.407], [8.622, 10.086, 3.974], [0.269, 4.265, 1.721], [4.211, 9.791, 2.857], [5.912, 3.74, 5.669], [7.393, 1.526, 8.478], [1.582, 5.107, 4.316], [7.868, 8.725, 5.744], [4.073, 1.713, 4.247], [5.342, 7.718, 8.206], [2.419, 6.073, 1.886], [9.612, 6.222, 8.891], [10.98, 0.605, 6.91], [7.177, 7.029, 10.024], [10.514, 0.613, 3.061], [2.777, 8.867, 9.286], [7.894, 3.97, 9.687], [0.996, 1.618, 1.161]], "Si": [[0.184, 10.213, 6.379], [1.9, 8.425, 8.024], [10.999, 6.195, 7.884], [10.453, 5.527, 1.873], [9.019, 0.529, 3.688], [7.377, 11.032, 1.341], [0.534, 0.327, 1.95], [3.308, 1.073, 5.495], [5.269, 6.811, 4.02], [10.053, 10.07, 10.942], [6.514, 4.211, 4.228], [3.581, 1.563, 8.458], [0.716, 3.719, 9.391], [4.874, 4.007, 9.385], [7.585, 3.066, 8.346], [1.628, 7.469, 1.835], [2.692, 5.148, 3.177], [5.591, 7.069, 9.666], [3.391, 8.851, 10.766]]}}, "structure_relaxed_by_dft": {"cubic_cell_side_angstrom": 11.117, "positions_angstrom": {"Al": [[2.277, 9.759, 4.036], [4.249, 2.597, 2.823], [0.538, 0.663, 8.655], [4.395, 7.081, 6.846], [11.067, 5.008, 4.888], [3.512, 10.972, 1.767], [5.059, 1.482, 10.979], [0.48, 2.26, 6.461], [8.674, 7.731, 9.447], [9.238, 4.959, 10.15], [8.872, 2.98, 5.508], [1.516, 3.271, 1.079]], "B": [[5.451, 4.347, 6.785], [5.415, 9.18, 2.585], [7.541, 9.871, 4.913], [8.708, 8.892, 6.815]], "Ba": [[10.151, 8.081, 4.004], [7.643, 3.285, 1.199], [6.118, 10.567, 7.611]], "O": [[9.772, 8.558, 10.478], [1.764, 8.256, 3.231], [7.963, 0.949, 2.508], [2.231, 0.832, 8.832], [0.014, 10.189, 1.064], [3.635, 3.206, 8.653], [10.703, 6.101, 6.279], [5.0, 7.643, 5.332], [1.955, 10.937, 2.653], [4.866, 5.582, 9.707], [4.088, 5.691, 3.764], [8.432, 3.548, 7.077], [9.22, 5.453, 0.774], [4.124, 1.244, 6.929], [1.245, 9.846, 7.516], [0.055, 7.005, 1.663], [2.852, 3.648, 2.406], [2.2, 8.239, 0.564], [10.638, 3.401, 5.517], [10.587, 11.04, 9.768], [8.948, 1.312, 5.066], [0.673, 9.938, 4.875], [6.575, 5.813, 4.104], [6.516, 10.632, 5.061], [5.717, 3.532, 2.964], [3.154, 10.593, 5.278], [1.867, 3.575, 10.512], [10.063, 5.541, 3.485], [5.596, 7.845, 2.817], [2.758, 7.653, 6.932], [9.993, 9.268, 6.501], [0.56, 7.569, 8.346], [10.461, 3.779, 10.172], [3.677, 10.329, 0.187], [6.582, 0.926, 0.406], [0.843, 4.995, 8.375], [1.944, 1.901, 5.704], [4.156, 1.469, 1.443], [4.596, 5.342, 6.862], [8.297, 8.707, 8.069], [4.751, 7.975, 10.751], [8.639, 10.521, 0.514], [6.441, 9.867, 1.952], [8.033, 3.671, 4.145], [0.477, 2.501, 8.262], [5.306, 3.216, 10.708], [5.981, 3.828, 8.053], [4.701, 0.9, 9.405], [8.616, 10.084, 3.977], [0.277, 4.26, 1.719], [4.215, 9.794, 2.857], [5.907, 3.726, 5.669], [7.38, 1.52, 8.49], [1.576, 5.108, 4.317], [7.833, 8.75, 5.762], [4.07, 1.699, 4.238], [5.331, 7.719, 8.192], [2.431, 6.064, 1.88], [9.608, 6.215, 8.89], [10.97, 0.61, 6.898], [7.166, 7.037, 10.014], [10.514, 0.633, 3.065], [2.77, 8.87, 9.273], [7.882, 3.971, 9.688], [0.999, 1.619, 1.153]], "Si": [[0.178, 10.213, 6.357], [1.893, 8.425, 8.012], [10.991, 6.193, 7.882], [10.448, 5.52, 1.874], [9.017, 0.532, 3.693], [7.372, 11.03, 1.346], [0.537, 0.332, 1.952], [3.313, 1.062, 5.493], [5.271, 6.799, 4.02], [10.048, 10.064, 10.937], [6.517, 4.193, 4.229], [3.586, 1.559, 8.449], [0.724, 3.712, 9.383], [4.863, 4.012, 9.377], [7.575, 3.061, 8.349], [1.633, 7.459, 1.83], [2.691, 5.143, 3.179], [5.581, 7.074, 9.656], [3.378, 8.849, 10.755]]}}, "run_times": ["melt and quench on the learned potential PET-MAD-S 1.6 (with VASP's single points, to correct its pressure), 6 runs (98 to 103 atoms): 4,525 to 13,318 s each on 4 vCPUs (AMD EPYC, Intel Xeon).", "r²SCAN+rVV10 relaxation in VASP, 6 runs (98 to 103 atoms): 384 to 1,438 s each on 16 vCPUs (AMD EPYC).", "r²SCAN response to a field in VASP, 4 runs (98 to 103 atoms): 1,039 to 2,232 s each on 16 vCPUs (AMD EPYC, Intel Xeon).", "r²SCAN+rVV10 force constants in VASP, 4 runs (98 to 103 atoms): 396 to 700 s each on 16 vCPUs (AMD EPYC, Intel Xeon).", "r²SCAN+rVV10 elastic constants in VASP, 6 runs (98 to 103 atoms): 959 to 1,505 s each on 16 vCPUs (AMD EPYC, Intel Xeon).", "HSE06 levels in VASP, 4 runs (98 to 103 atoms): 133 to 305 s each on 16 vCPUs (AMD EPYC, Intel Xeon).", "r²SCAN optical spectrum in VASP, 4 runs (98 to 103 atoms): 507 to 949 s each on 16 vCPUs (AMD EPYC, Intel Xeon).", "r²SCAN response to a field in VASP (again, by damped steps, as the Born charges had missed their sum rule), 2 runs (98 to 103 atoms): 1,783 to 2,936 s each on 16 vCPUs (AMD EPYC, Intel Xeon)."]}